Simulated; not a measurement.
{"formula": "Cd4TeSe3", "space_group": "Pmm2", "property": "band gap", "method": {"name": "HSE06, without phonons or spin–orbit coupling, but for the values that name the coupling", "program": "dft", "known_error": "In our tests on 150 semiconductors to which it gave 1 to 4 eV, HSE06 missed the measured gap by 0.3 eV on average, and was up to about 1 eV too narrow in ionic ones."}, "notes": ["The change that spin–orbit coupling makes to the gap is from HSE06 made self-consistent with it.", "In our tests on 16 gaps under 4 eV, HSE06 with the coupling was 0.2 eV narrower than measured on average, and it can be 1 eV narrower in an ionic crystal."], "values": {"band_gap_eV": 1.28, "gap_type": "direct", "valence_top_at": "Γ", "conduction_bottom_at": "Γ", "least_direct_gap_eV": 1.28, "band_gap_with_spin_orbit_eV": 1.14, "least_direct_gap_with_spin_orbit_eV": 1.14}, "structure": {"cell": {"a": 4.392, "b": 8.785, "c": 6.19}, "sites": [["Cd", "1a", 0, 0, 0], ["Cd", "1b", 0, 0.5, 0.0378], ["Cd", "2h", 0.5, 0.2617, 0.5376], ["Te", "1c", 0.5, 0, 0.2791], ["Se", "1d", 0.5, 0.5, 0.2778], ["Se", "2g", 0, 0.2586, 0.7787]], "relaxed_in": "r²SCAN+rVV10", "starting_structure": "a calculated one from the Materials Project"}, "ground_state": {"method": "r²SCAN+rVV10", "program": "dft", "energy_above_hull_meV_per_atom": 8, "band_gap_eV": 0.83, "band_gap_with_spin_orbit_eV": 0.71, "magnetic_order": "none"}, "run_times": {"this_property": ["HSE06 single point with band energies (8 atoms, 90 k-points, bands at 1 k-point): 54 s on 16 vCPUs (AMD EPYC).", "HSE06 single point (8 atoms, 16 k-points): 27 s on 16 vCPUs (Intel Xeon).", "HSE06+SOC single point (8 atoms, 16 k-points): 2.2 min on 16 vCPUs (AMD EPYC).", "Together these used 56 vCPU-minutes."]}}